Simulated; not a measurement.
{"formula": "MgZn3O4", "space_group": "Cm", "property": "quasiparticle band gap", "method": {"name": "G₀W₀ from r²SCAN with the DFT code's correction for the incomplete basis and the self-energy's off-diagonal terms, without phonons or spin–orbit coupling, but for the values that name the coupling", "program": "The DFT code, with the basis correction and the off-diagonal terms from", "known_error": "In our tests on 8 compounds of Zn, G₀W₀ from r²SCAN with the basis correction and the self-energy's diagonal alone missed 4 measured band gaps by 0.3 eV on average (by 11% in the median) and by 0.6 at worst, and was too wide in 3 and too narrow in 1. It lay from 0.13 eV below to 1.20 eV above the 4 measured optical gaps, which excitons can lower, and differed from them by 18% in the median. Spin–orbit coupling was included in those tests. This record also has the off-diagonal terms, which usually narrow the gaps of Zn's oxides. With them and with spin–orbit coupling, in 3 compounds of Zn, G₀W₀ from r²SCAN missed 3 measured band gaps by 0.2 eV on average (by 9% in the median) and by 0.3 at worst, and was too wide in 2 and too narrow in 1."}, "notes": ["For the gap with spin–orbit coupling, each band edge is moved as the coupling moves it in r²SCAN.", "Excitons absorb light below this gap: by some tens of meV in a covalent semiconductor, by up to several tenths of an eV in an oxide, and by 1 to 4 eV where molecular ions or separate groups, such as NO₂⁻ or VO₄³⁻, hold them."], "values": {"band_gap_eV": 3.89, "gap_type": "direct", "valence_top_at": "Γ", "conduction_bottom_at": "Γ", "least_direct_gap_eV": 3.89, "numerical_error_eV": 0.27, "quasiparticle_weight_at_valence_top": 0.76, "quasiparticle_weight_at_conduction_bottom": 0.83, "gap_between_the_same_states_in_r²SCAN_eV": 1.82, "gap_between_the_same_states_with_bare_exchange_eV": 11.8, "band_gap_with_spin_orbit_eV": 3.88, "least_direct_gap_with_spin_orbit_eV": 3.88}, "measured": ["Measured on MgZn3O4 (alloy, P63mc): band gap 3.83 eV (film, optical absorption).", "Measured on Mg0.25Zn0.75O (alloy, wurtzite, P63mc): band gap 3.8 eV (film, 300 K, optical absorption)."], "structure": {"cell": {"a": 11.784, "b": 3.25, "c": 5.609, "beta": 118.43}, "sites": [["Mg", "2a", 0, 0, 0], ["Zn", "2a", 0.2474, 0, 0.9094], ["Zn", "2a", 0.4985, 0, 0.495], ["Zn", "2a", 0.7481, 0, 0.4147], ["O", "2a", 0.0565, 0, 0.7219], ["O", "2a", 0.3064, 0, 0.3042], ["O", "2a", 0.5571, 0, 0.2204], ["O", "2a", 0.8096, 0, 0.8084]], "relaxed_in": "r²SCAN", "starting_structure": "a calculated one from the Materials Project"}, "ground_state": {"method": "r²SCAN", "program": "dft", "energy_above_hull_meV_per_atom": 25, "band_gap_eV": 1.82, "magnetic_order": "none"}, "notes_on_the_results": {"notes": ["On 80 k-points, with the screening and the empty bands cut off at 100 eV, G₀W₀'s gap is an unconverged 3.30 eV between the two states that form the edges with the basis correction, but before the bands mix. Extrapolating the mesh, from 48 and 80 points, changes that by +0.04 eV. The DFT code's own correction for the incomplete basis, taken from two further runs on that finer mesh, one without it and one with it and with the program's own choice of bands and screening cutoff, changes it by +0.66 eV. The self-energy's off-diagonal terms, which let the bands mix, are from one more run on that mesh, and change the gap by −0.12 eV. The numerical error is about ±0.27 eV, mostly from the basis. The basis's share of that error isn't measured for this crystal, but is taken as 40% of the correction, and at least 0.25 eV. That of the mixing isn't estimated, and is left out.", "G₀W₀ more than doubles r²SCAN's gap, so it depends more than usual on that start. In our tests on 14 such crystals (with an extrapolated basis), a start from HSE06 gave 0.1 to 1.3 eV more, with a median of 0.45.", "Where r²SCAN mixes Zn's filled 3d levels into the valence top, the off-diagonal terms can undo part of that and raise the top, though no second code has checked by how much.", "The weights Z, the gaps between the same states and any remark on the bands' order are for the states before they mix.", "The compact d levels of Zn converge very slowly with the basis in GW, so where they form a band edge, the gap rests on the DFT code's correction for that basis, and may be off by a few tenths of an eV. Its accuracy isn't established for Zn, where the error may be larger.", "Spin–orbit coupling changes r²SCAN's gap by under 0.02 eV.", "The quasiparticle equation is linearised, but for the off-diagonal terms' effect, which is the difference between its roots with and without them. The weights Z are from the runs without the basis correction.", "The DFT code gives the quasiparticle levels and their correction for the basis, and our own scripts extrapolate them in k-points and interpolate them onto a denser mesh of k-points."]}, "run_times": {"this_property": ["G₀W₀@r²SCAN quasiparticle energies with their ground state, 2 runs (8 atoms, 249 bands, 100 eV screening cutoff): 25 s (48 k-points) and 43 s (80 k-points) on 4 vCPUs (Intel Xeon).", "r²SCAN single point with band energies (8 atoms, 96 k-points, bands at 33 k-points): 15 s on 4 vCPUs (Intel Xeon Platinum 8375C).", "G₀W₀@r²SCAN quasiparticle energies without the basis correction, with their ground state (8 atoms, 80 k-points, 249 bands, 100 eV screening cutoff): 2.4 min on 4 vCPUs (Intel Xeon).", "G₀W₀@r²SCAN quasiparticle energies with the basis correction, with their ground state (8 atoms, 80 k-points, 173 bands, 100 eV screening cutoff): 3.4 min on 4 vCPUs (Intel Xeon).", "G₀W₀@r²SCAN quasiparticle energies with the basis correction and off-diagonal terms, with their ground state (8 atoms, 80 k-points, 173 bands, 100 eV screening cutoff): 2.1 min on 4 vCPUs (Intel Xeon).", "r²SCAN+SOC single point with band energies (8 atoms, 96 k-points, with a search for the band edges over many further k-points): 22 s on 4 vCPUs (Intel Xeon 6975P-C).", "Together these used 39 vCPU-minutes."]}}